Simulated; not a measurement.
{"formula": "ZnMn2O4", "space_group": "I4_1/amd", "property": "band gap and magnetic moments under pressure", "method": {"name": "r²SCAN+U (U = 1.7 eV on Mn), from cells of slightly less and more volume with the shape and atoms relaxed, at 0 K", "program": "dft", "known_error": "In our tests of r²SCAN on nine mostly stiff crystals without moments, the gap's dE/d ln V was on average 1.0 eV from the measured one and its dE/dP 7 meV per GPa, though a soft crystal's error per GPa can be many times that, and those tests say nothing of a magnet's slopes."}, "notes": ["The remaining notes are on the crystal's structure and ground state.", "In our tests on oxides, the gap in r²SCAN with a U missed measured ones by 0.5 eV on average, and was about as often too wide as too narrow.", "r²SCAN+U can choose the wrong magnetic order, or give one to a crystal that really has none."], "caution": "The crystal's structure or ground state is in some doubt; see the notes after the results.", "values": {"gap_slope_with_pressure_meV_per_GPa": -13.2, "gap_slope_with_log_volume_eV": 2.04, "least_direct_gap_slope_with_log_volume_eV": 2.17, "log_moment_slope_with_log_volume": 0.21, "hydrostatic_bulk_modulus_GPa": 154}, "measured": ["Measured: bulk modulus 197 GPa (powder, high-pressure X-ray diffraction).", "Measured: bulk modulus 197 GPa."], "structure": {"origin_choice": 2, "cell": {"a": 5.721, "c": 9.265}, "sites": [["Zn", "4a", 0, 0.75, 0.125], ["Mn", "8d", 0, 0, 0.5], ["O", "16h", 0, 0.0237, 0.2546]], "relaxed_in": "r²SCAN+U (U = 1.7 eV on Mn)", "starting_structure": "a measured one from the Crystallography Open Database"}, "ground_state": {"method": "r²SCAN+U", "program": "dft", "energy_above_hull_meV_per_atom": 0, "band_gap_eV": 1.48, "magnetic_order": "antiferromagnetic"}, "notes_on_the_results": {"notes": ["With 2% less and more volume (steps of 0.02 in ln V), and the shape and atoms relaxed, in the same magnetic order, the pressure changes by +3.26 and −2.91 GPa, which is a bulk modulus of 154 GPa. Each 1% of volume changes a by 0.23% and c by 0.54%.", "The r²SCAN+U gap changes by −41 meV when squeezed and by +41 meV when stretched, so dE/d ln V is 2.04 eV and dE/dP is −13.2 meV per GPa.", "The least direct gap changes by −44 meV when squeezed and by +43 meV when stretched, so its dE/d ln V is 2.17 eV and its dE/dP is −14.1 meV per GPa.", "The integral of the spin density's size, which is 1.17 μB per atom, changes by −0.42% when squeezed and by +0.41% when stretched, so d ln m/d ln V is 0.21.", "The remaining notes are on the crystal's structure and ground state.", "In its magnetic order, a distortion strains the crystal by up to 0.4%, which is averaged out in the structure that is given."]}, "run_times": {"this_property": ["r²SCAN+U relaxation in a fixed cell, 6 runs (14 atoms, 245 k-points, spin-polarised): from 15 s (2 steps) to 28 s (4 steps) on 16 vCPUs (AMD EPYC), summing to 2.1 min.", "r²SCAN+U single point with band energies, 3 runs (14 atoms, 245 k-points, bands at 79 k-points, spin-polarised): 13 to 15 s each on 16 vCPUs (AMD EPYC), summing to 42 s.", "Together these used 44 vCPU-minutes."]}}